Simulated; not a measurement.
{"property": "core-level binding energies and their shifts (XPS)", "surface": "bare monoclinic HfO₂(001)", "species": "SiH4 (silane), adsorbed whole. Its Si is bonded to 1 Hf and 1 O of the surface; 3 of its H are each bonded to 1 Hf of the surface. Within the slab 1 Hf–O bond opened and 1 Hf–O bond formed.", "structure_from": "r²SCAN+rVV10 in our DFT code relaxed it, after a search with a learned potential. It's the lowest structure found in which the adsorbate stays whole, but the search also met a lower product of a reaction. In that functional it lies at -1.62 eV from the clean slab and the free adsorbate.", "series": ["Core levels after adsorption of the hydrides of Si, P, S and Cl on bare monoclinic HfO₂(001), changing the element", "Core levels after adsorption of the methylsilanes on bare monoclinic HfO₂(001), changing the number of methyl groups", "Core levels after adsorption of the dimethylaminosilanes on bare monoclinic HfO₂(001), changing the number of amino groups", "Core levels after adsorption of the compounds SiX4 on bare monoclinic HfO₂(001), changing the ligands", "Core levels after adsorption of the compounds MH4 on bare monoclinic HfO₂(001), changing the central atom M", "Core levels after adsorption of SiH4 on bare HfO₂, changing its form and face", "Core levels after adsorption of SiH4 on monoclinic HfO₂(001), changing how the surface is ended"], "slab": "The slab was cut from the bulk crystal, with 4 trilayers, of which the lowest is held. Its back is bare and relaxed. Here its cell has 64 O, 32 Hf, Si and 4 H in all, on 1.06 nm², which makes 0.95 of the added species per nm². The clean face is metastable, as a rearranged form of a slab of 96 atoms lies about 0.4 eV lower in r²SCAN+rVV10.", "definition": "A binding energy is the energy that takes one electron out of that atom's core shell, with the other electrons relaxed and the nuclei held, as in the main line of an X-ray photoelectron spectrum (XPS). It counts from the clean face's vacuum level, with the substrate's own lines held where they are on the clean face, as spectra are aligned in practice. A measured spectrum counts from the sample's Fermi level, and so lies several eV lower, so it's the distances between the lines here, the substrate's included, that compare with one. A shift is this line less the other, so that a positive one is a higher binding energy. Its initial-state part is the change in the depth of the shell's Kohn–Sham level without a hole, and its final-state part is the rest, which is negative where the hole is better screened. Satellites, multiplets and vibrations are left out.", "method": "Plane-wave PAW DFT in VASP 6.6.1, in r²SCAN, HSE06 and PBEsol, all on that one structure, with a cutoff of 450 eV, real-space projectors, Gaussian smearing of 0.05 eV, the Γ point, and the Coulomb kernel cut off across the vacuum. The PAW files are O, Hf_sv_GW, Si_GW and H. Each energy is the difference of two self-consistent total energies, with and without the hole (ΔSCF). The hole is spherical and has no spin, and the rest of the core is frozen. The runs have no spin. The electron leaves the slab. Our own classical correction turns the thin slab, with a hole in every cell, into a thick solid with one hole. It treats the hole as a charge in a layered dielectric (after Komsa and Pasquarello, Phys. Rev. Lett. 110, 095505, 2013), whose permittivity is the slab's own answer to a field in r²SCAN. With a hole the bands' fillings are held, with few or no empty bands, so VASP's warnings of too few bands and of their order are expected. The energy is minimised until a step gains under 3 meV, or for at most 16 steps (twice, if those still gain over 30), in PBEsol from the ground state's orbitals, and then in each other functional from the last one's. That aims at the state which grows out of the ground state, though where the hole pulls an empty level down, electrons can drift into it. Charges are Bader's, from critic2, and count the hole's own. They're only a rough guide to a shift, since a hole makes its atom's basin swell, and the border between two atoms of one element moves easily. So a species' gain of Bader electrons overstates what the hole draws from the slab, most of all where its atom is bonded to the surface. A bond here is a distance within about 0.4 Å of the sum of two covalent radii.", "scale": "The calculation gives only differences, so each functional is made to match one measured line of each element, which no shift depends on: Si 2p3/2 at 107.1 eV in SiH4 gas (our estimate from the 107.3 eV that Ozaki et al., 2016 give for Si 2p, which we take for the doublet's centre); Hf 4f7/2 at 14.2 eV from the Fermi level in hafnium (as given by the X-Ray Data Booklet), with HSE06 made to match r²SCAN on HfCl4 gas instead; O 1s at 539.9 eV in H2O gas (as given by Ozaki et al., 2016). ", "known_errors": "Our lab check was on OH, water and small molecules on oxides, half of them on TiO₂. r²SCAN missed 14 measured shifts between two lines of one element in one sample by 0.30 eV on average, or 11% of their mean size (HSE06 by 0.31 eV and PBEsol by 0.29 eV), and by 1.1 at most, and had the right sign in 14 of the 14 of 0.2 eV or more. It missed 4 distances between lines of unlike elements by 0.34 eV on average, or 0.16% (HSE06 by 0.26 eV and PBEsol by 0.53 eV), and by 0.5 at most. That met our own marks. It had no case like this one, with such a species on this sort of substrate, so these values' errors may be larger. A transition metal's own line in a compound is less sure: r²SCAN missed 6 measured shifts of Ti, Cr, Fe and Co between gases by 0.45 eV on average, or 18% (HSE06 by 0.30 eV). The scale of Hf is set in a metallic crystal, and carries over to other materials less well. On such scales r²SCAN's binding energies of gases were off from measurements by -0.1 to +0.1 eV for Sn, -1.2 to -0.3 eV for Ti, -1.1 to -0.3 eV for Cr, +0.3 to +0.4 eV for Fe and +0.2 to +0.9 eV for Co (at most 0.3%), and no other element was tested. A distance between such a line and another element's has that error too, and shifts between like compounds should be surer. On the molecules by which we chose the PAW files, r²SCAN's shifts differed on average from those of all-electron PySCF, whose whole core relaxes, by 0.18 eV for Si (7%; 6 molecules; 0.11 eV in the final-state part alone), 0.04 eV for Hf (2%; 3 molecules; 0.25 eV in the final-state part alone) and 0.03 eV for O (2%; 8 molecules; 0.05 eV in the final-state part alone). In tests on a few insulators and semiconductors, a line moved by 0.03 eV on average and 0.16 at most with the holes twice as far apart, at the same coverage (21 holes, in PBEsol); by 0.03 eV on average and 0.10 at most with a thicker slab (9 holes, in PBEsol); by 0.01 eV on average and 0.08 at most with a finer k-mesh (15 holes, in PBEsol); by 0.03 eV on average and 0.13 at most with a cutoff of 600 eV and exact projectors (9 holes, in r²SCAN). Between our thin slabs of one compound, the distance of the substrate's own lines from each other varies by up to about 0.4 eV (0.7 in SrTiO₃). No shift of a surface species from a free molecule was checked against measurements, and such a one also has the error of the face's vacuum level. The lines are for this coverage, and include the field of the species in the other cells. In three PBEsol tests outside metals, a quarter of the coverage moved a line by 0.14 to 0.37 eV, or 14 to 27% of the species' change to the vacuum level. A line also depends on its structure: bonds 0.02 Å shorter moved one molecule's Hf 4f by 0.22 eV.", "substrate": {"about": "Its own lines are of a hole on one atom near the clean slab's middle, which is only 5 Å under its outermost atoms, moved by their initial-state shifts to the mean of that element's atoms there.", "binding_energy_eV": {"Hf 4f7/2": {"r²SCAN": 22.11, "HSE06": 22.1, "PBEsol": 21.76}, "O 1s": {"r²SCAN": 536.05, "HSE06": 536.04, "PBEsol": 536.18}}, "standard_deviation_of_those_atoms'_levels_in_r²SCAN_eV": {"Hf": 0.02, "O": 0.19}, "electronic_permittivity_in_the_slab's_middle_in_r²SCAN": 4.2, "change_of_the_vacuum_level_from_the_clean_face's_in_r²SCAN_eV": -0.07}, "lines": [{"line": "Si 2p3/2", "atom": "Si1", "which_is": "Si in SiH4, bonded to 4 H, and to O and Hf of the surface", "atoms_like_it_with_itself": 1, "bond_lengths_ang": {"H": [1.47, 1.56, 1.59, 1.66], "surface O": [1.68], "surface Hf": [2.93]}, "height_over_the_clean_face's_outermost_heavy_atom_ang": 0.8, "binding_energy_eV": {"r²SCAN": 107.28, "HSE06": 107.39, "PBEsol": 107.14}, "shifts": [{"from": "free SiH4's Si bonded to 4 H", "eV": {"r²SCAN": 0.18, "HSE06": 0.29, "PBEsol": 0.04}, "initial-state_part_in_r²SCAN_eV": 2.05, "final-state_part_in_r²SCAN_eV": -1.87}], "in_r²SCAN": {"bader_charge_without_and_with_the_hole_e": [2.78, 2.0], "species'_gain_of_bader_electrons_with_the_hole": 0.42, "correction_for_the_hole's_images_already_included_eV": 3.08}}, {"line": "Hf 4f7/2", "atom": "Hf2", "which_is": "surface Hf bonded to 4 O and 2 H, and to Si of the species", "atoms_like_it_with_itself": 1, "bond_lengths_ang": {"O": [1.9, 1.97, 2.08, 2.19], "H": [2.05, 2.08], "species Si": [2.93]}, "height_over_the_clean_face's_outermost_heavy_atom_ang": -0.8, "binding_energy_eV": {"r²SCAN": 22.03, "HSE06": 22.0, "PBEsol": 21.68}, "shifts": [{"from": "the substrate's own line", "eV": {"r²SCAN": -0.09, "HSE06": -0.1, "PBEsol": -0.08}, "initial-state_part_in_r²SCAN_eV": -0.19, "final-state_part_in_r²SCAN_eV": 0.1}], "in_r²SCAN": {"bader_charge_without_and_with_the_hole_e": [2.45, 2.54], "correction_for_the_hole's_images_already_included_eV": 2.88}}, {"line": "O 1s", "atom": "O3", "which_is": "surface O bonded to 2 Hf, and to Si of the species", "atoms_like_it_with_itself": 1, "bond_lengths_ang": {"Hf": [2.12, 2.21], "species Si": [1.68]}, "height_over_the_clean_face's_outermost_heavy_atom_ang": 0.0, "binding_energy_eV": {"r²SCAN": 536.83, "HSE06": 536.8, "PBEsol": 536.9}, "shifts": [{"from": "the substrate's own line", "eV": {"r²SCAN": 0.78, "HSE06": 0.76, "PBEsol": 0.71}, "initial-state_part_in_r²SCAN_eV": 0.34, "final-state_part_in_r²SCAN_eV": 0.44}], "in_r²SCAN": {"bader_charge_without_and_with_the_hole_e": [-1.48, -0.88], "correction_for_the_hole's_images_already_included_eV": 2.96}}, {"line": "Hf 4f7/2", "atom": "Hf4", "which_is": "surface Hf bonded to 6 O and H", "atoms_like_it_with_itself": 1, "bond_lengths_ang": {"O": [1.99, 2.04, 2.12, 2.15, 2.15, 2.3], "H": [2.2]}, "height_over_the_clean_face's_outermost_heavy_atom_ang": -1.2, "binding_energy_eV": {"r²SCAN": 22.19, "HSE06": 22.17, "PBEsol": 21.83}, "shifts": [{"from": "the substrate's own line", "eV": {"r²SCAN": 0.08, "HSE06": 0.07, "PBEsol": 0.08}, "initial-state_part_in_r²SCAN_eV": -0.04, "final-state_part_in_r²SCAN_eV": 0.12}], "in_r²SCAN": {"bader_charge_without_and_with_the_hole_e": [2.6, 2.72], "correction_for_the_hole's_images_already_included_eV": 2.84}}, {"line": "Hf 4f7/2", "atom": "Hf5", "which_is": "surface Hf bonded to 6 O", "atoms_like_it_with_itself": 1, "bond_lengths_ang": {"O": [2.03, 2.05, 2.1, 2.14, 2.21, 2.21]}, "height_over_the_clean_face's_outermost_heavy_atom_ang": -0.8, "binding_energy_eV": {"r²SCAN": 22.23, "HSE06": 22.23, "PBEsol": 21.89}, "shifts": [{"from": "the substrate's own line", "eV": {"r²SCAN": 0.12, "HSE06": 0.13, "PBEsol": 0.13}, "initial-state_part_in_r²SCAN_eV": -0.04, "final-state_part_in_r²SCAN_eV": 0.16}], "in_r²SCAN": {"bader_charge_without_and_with_the_hole_e": [2.65, 2.79], "correction_for_the_hole's_images_already_included_eV": 2.84}}], "agreement_of_the_functionals": {"shifts_whose_sign_they_agree_on": 2, "shifts_whose_sign_they_disagree_on": 0, "other_shifts_within_0.1_eV_of_zero_in_one_or_more": 3, "their_mean_span": "0.07 eV, or 29% of the shifts' mean size"}, "clean_face's_top_atoms'_binding_energies_in_r²SCAN_eV": ["O bonded to 2 Hf, 0.3 Å deep: 535.15", "Hf bonded to 5 O, 0.9 Å deep: 22.14", "Hf bonded to 6 O, 1.1 Å deep: 21.97", "O bonded to 3 Hf, 1.7 Å deep: 536.33", "O bonded to 4 Hf, 2.0 Å deep: 536.36", "O bonded to 4 Hf, 2.6 Å deep: 536.13"], "structure": {"about": "In Å, with z along the outward normal. The atoms with lines are numbered, and the rest of the species and the slab's nearest atoms follow.", "cell_ang": [[10.179, 0.0, 0.0], [0.0, 10.368, 0.0], [0.0, 0.0, 23.0]], "atoms": ["Si1 0.00 0.00 0.00", "Hf2 -1.94 1.45 -1.64", "O3 1.48 0.03 -0.80", "Hf4 1.33 -1.72 -2.00", "Hf5 3.16 1.19 -1.66", "H -1.62 -0.12 -0.37", "H -0.08 -1.53 -0.32", "H 0.01 0.05 1.47", "H -0.29 1.51 -0.38", "O -3.12 2.63 -0.74", "O -0.56 2.58 -2.48", "O 2.31 -3.01 -0.84", "O 2.12 2.72 -0.83", "O -0.39 -2.69 -2.49", "O 4.50 2.53 -2.44", "O -2.57 -0.18 -2.77", "O 4.80 -0.01 -1.13", "O 2.69 -0.40 -3.02", "O 2.28 -2.96 -3.47", "O -2.94 2.32 -3.39", "O 2.17 2.15 -3.39", "O 0.20 -0.52 -3.60", "O -2.98 -2.63 -0.84", "Hf 0.89 3.86 -1.90", "Hf -4.13 -1.33 -1.93", "Hf -1.76 -3.90 -1.73", "Hf -4.20 3.80 -1.98", "Hf 3.56 -4.12 -1.83", "Hf -1.38 3.37 -4.31", "Hf 3.76 -1.79 -4.36", "Hf 3.65 3.32 -4.26", "Hf 1.43 0.69 -4.63", "Hf -1.30 -1.78 -4.26"]}, "run_times": ["the ground state of a slab in VASP, in PBEsol and then r²SCAN and then HSE06, with its answer to a field (101 atoms): 1,634 s on 16 vCPUs (Intel Xeon).", "a core hole of a slab in VASP, in PBEsol and then r²SCAN and then HSE06, 5 runs (101 atoms): 1,210 to 1,711 s each on 16 vCPUs (AMD EPYC, Intel Xeon)."]}